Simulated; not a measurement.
{"formula": "Fe3B", "space_group": "P4_2/n", "property": "magnetic ground state among collinear orders", "method": {"name": "r²SCAN", "program": "dft", "known_error": "On metals of V to Ni other than oxides and halides in our tests, it told rightly whether a magnet has a net moment or is an antiferromagnet in 82 of 96, made strong magnets' net moments 14% too large on average, and gave moments to 13 of 22 that have no magnetic order. Its competing phases and elements may have used any of our builds. Put on one zero, their energies agreed within 0.13 meV per atom in nine of ten, but about one magnetic run in fifty ended in another state."}, "notes": ["The moments are spins alone, and a site's is that within a sphere whose radius is about 0.4 of its atom's shortest bond.", "A label such as Fe1 counts that element's sites, in the structure's order.", "Moments that are too large can reverse the polarisation's sign, as they do in iron.", "r²SCAN puts the magnetic metals Cr, Fe and Co too low in energy beside many of their compounds, so one that has been made can seem unstable, most of all where that element is among its competing phases.", "In our tests r²SCAN made most magnetic metals' net moments too large, a few by over half. A weak moment can be several times too large, and even a large one may not be real."], "caution": "Some of these results are doubtful; see the notes after them.", "structure": {"origin_choice": 2, "cell": {"a": 8.555, "c": 4.317}, "sites": [["Fe", "8g", 0.0337, 0.573, 0.2324], ["Fe", "8g", 0.1117, 0.2195, 0.0207], ["Fe", "8g", 0.1433, 0.6642, 0.72], ["B", "8g", 0.0436, 0.2095, 0.5258]], "relaxed_in": "r²SCAN", "starting_structure": "a calculated one from the Open Quantum Materials Database"}, "values": {"magnetic_order": "ferromagnetic", "kind_of_order_is_decided_in_this_method": true, "net_moment_μB_per_formula_unit": 7.27, "magnetisation_T": 2.14, "site_moments_μB": {"Fe1": 2.5, "Fe2": 2.43, "Fe3": 2.67, "B": -0.22}, "spin_polarisation_at_fermi_level_percent": -25, "list_of_orders": [{"order": "parallel spins", "energy_meV_per_magnetic_atom": 0}, {"order": "spins opposed in none of the Fe3–Fe3 pairs at 2.34 Å, none of the Fe1–Fe2 pairs at 2.43 Å, all of the Fe1–Fe1 pairs at 2.43 Å, none of the Fe1–Fe3 pairs at 2.43 Å and none of the Fe1–Fe2 pairs at 2.48 Å", "energy_meV_per_magnetic_atom": 178}, {"order": "spins opposed in all of the Fe3–Fe3 pairs at 2.34 Å, none of the Fe1–Fe2 pairs at 2.43 Å, all of the Fe1–Fe1 pairs at 2.43 Å, none of the Fe1–Fe3 pairs at 2.43 Å and none of the Fe1–Fe2 pairs at 2.48 Å", "energy_meV_per_magnetic_atom": 180}]}, "measured": ["Measured on Fe3B (tetragonal, I-4): saturation magnetisation 1.61 T (298 K)."], "ground_state": {"method": "r²SCAN", "program": "dft", "energy_above_hull_meV_per_atom": 18}, "notes_on_the_results": {"notes": ["By their coarse meshes of k-points, the list's energies can be several meV off.", "The polarisation is averaged over about 0.1 eV, and is negative since it favours the minority spin.", "This is the lowest state found from 30 collinear starts. The list's distances and energies, per Fe, are from rougher runs with fewer k-points, on the structure relaxed from parallel spins. With the two compared states relaxed and with the full k-points, the best other state (spins opposed in all of the Fe3–Fe3 pairs at 2.34 Å, none of Fe1–Fe2 at 2.43 Å, all of Fe1–Fe1 at 2.43 Å, none of Fe1–Fe3 at 2.43 Å and none of Fe1–Fe2 at 2.48 Å) lies 162 meV per Fe higher. The list leaves out further states, from +186 up."]}}